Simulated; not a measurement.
{"series": "Loss of NSi2H6 from MCl2(NSi2H6) as a radical, in the gas", "what_changes": "the central atom, M", "about": "These values are gathered from the members' own records, and the series may have further members that aren't given here. A pair of members is compared in the methods that have both. The methods disagree on it if two put it in opposite orders, each by more than any stated margin, and it's otherwise too close to tell if one is within that margin. Signs are counted likewise. A percentage is null where the mean size is within the margin. Agreement between methods doesn't show that they're right.", "quantities": [{"quantity": "the reaction's enthalpy at 298 K, in kJ/mol", "methods_and_checks": ["Single points, in Gaussian bases, on PBE0-D3(BJ) structures, with shared vibrational and spin–orbit terms. CCSD(T) is in a triple-zeta basis, with MP2's correction to quadruple zeta. A member may never have been made. The check that follows covers only the members that are marked as within it. On 36 measured main-group bond enthalpies (nearly all to H, halogens or alkyls, and none of them to Ga or In), ωB97M-V is off by a mean of 10 kJ/mol (3.1%), and passes the marks that were set beforehand."], "members": [{"member": "BCl2(NSi2H6)", "ωB97M-V": 575.9, "PBE0-D3(BJ)": 551.5, "r²SCAN-D4": 527.1, "ωB97M(2)": 577.8, "CCSD(T)": 570.1}, {"member": "AlCl2(NSi2H6)", "ωB97M-V": 471.7, "PBE0-D3(BJ)": 445.0, "r²SCAN-D4": 435.0, "ωB97M(2)": 471.9, "CCSD(T)": 473.7}, {"member": "GaCl2(NSi2H6)", "ωB97M-V": 379.6, "PBE0-D3(BJ)": 366.8, "r²SCAN-D4": 354.0, "ωB97M(2)": 394.4, "CCSD(T)": 398.3}, {"member": "InCl2(NSi2H6)", "ωB97M-V": 314.8, "PBE0-D3(BJ)": 297.5, "r²SCAN-D4": 284.1, "ωB97M(2)": 325.4, "CCSD(T)": 323.8}], "agreement": {"margin": 4.0, "all methods": {"on_each_member's_sign": {"agree": 4, "disagree": 0}, "on_each_pair's_order": {"agree": 6, "disagree": 0}}, "PBE0-D3(BJ) against ωB97M-V": {"on_each_member's_sign": {"agree": 4, "disagree": 0}, "on_each_pair's_order": {"agree": 6, "disagree": 0}, "mean_difference": -20.3, "mean_absolute_difference_as_percent_of_the_mean_size": 4.7, "mean_absolute_difference_in_changes_between_members_as_percent_of_their_mean_size": 5.6}, "r²SCAN-D4 against ωB97M-V": {"on_each_member's_sign": {"agree": 4, "disagree": 0}, "on_each_pair's_order": {"agree": 6, "disagree": 0}, "mean_difference": -35.4, "mean_absolute_difference_as_percent_of_the_mean_size": 8.1, "mean_absolute_difference_in_changes_between_members_as_percent_of_their_mean_size": 8.6}, "ωB97M(2) against ωB97M-V": {"on_each_member's_sign": {"agree": 4, "disagree": 0}, "on_each_pair's_order": {"agree": 6, "disagree": 0}, "mean_difference": 6.87, "mean_absolute_difference_as_percent_of_the_mean_size": 1.6, "mean_absolute_difference_in_changes_between_members_as_percent_of_their_mean_size": 6.0}, "CCSD(T) against ωB97M-V": {"on_each_member's_sign": {"agree": 4, "disagree": 0}, "on_each_pair's_order": {"agree": 6, "disagree": 0}, "mean_difference": 5.98, "mean_absolute_difference_as_percent_of_the_mean_size": 2.0, "mean_absolute_difference_in_changes_between_members_as_percent_of_their_mean_size": 9.2}}}, {"quantity": "the length of the bond that breaks, in Å", "methods_and_checks": ["Relaxed in PBE0-D3(BJ), in the DFT code. On 33 measured gas-phase bond lengths, PBE0-D3(BJ) is off by a mean of 0.009 Å (0.5%), and passes the marks that were set beforehand."], "members": [{"member": "BCl2(NSi2H6)", "PBE0-D3(BJ)": 1.401}, {"member": "AlCl2(NSi2H6)", "PBE0-D3(BJ)": 1.767}, {"member": "GaCl2(NSi2H6)", "PBE0-D3(BJ)": 1.809}, {"member": "InCl2(NSi2H6)", "PBE0-D3(BJ)": 2.016}]}]}